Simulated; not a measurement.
{"formula": "Li4AlIrO6", "space_group": "C2", "property": "relaxed structure and formation energy", "method": {"name": "r²SCAN", "program": "our DFT code", "known_error": "On oxides and halides in our tests, it missed measured formation enthalpies by 0.07 eV per atom and volumes by 1% on average. Its competing phases and elements may have used any of our builds. Put on one zero, their energies agreed within 0.13 meV per atom in nine of ten, but about one magnetic run in fifty ended in another state."}, "notes": ["A learned potential took the relaxation's first steps, and DFT finished it. No distortion of lower symmetry was looked for, except any that an order of spins or orbitals brings, so the crystal may be unstable against one.", "The values with spin–orbit coupling rest on a further run, with no atom moved and the spins started along c. All the others leave it out. In our tests on six compounds, our DFT code and VASP differed by 0.01 eV per atom on average in the coupling's effect on the formation energy.", "The hull is built from a list of measured and predicted phases of these elements, in the same method. Most of those were relaxed by a learned potential and then loosely by DFT, which in a few left the potential's cell as it was.", "In our tests the cohesive energies of 22 transition metals missed by 0.4 eV per atom on average, and a compound carries its elements' errors in proportion.", "A label such as Li1 counts that element's sites, in the structure's order.", "The formation energy is relative to bcc Li, fcc Al, fcc Ir and O₂ molecules.", "Our list of phases has no other structure of this formula, so none was compared.", "Without a U, r²SCAN can turn an insulating oxide or halide with moments into a metal.", "The magnetic orders were compared without spin–orbit coupling, which is strong on Ir, and can change which is lowest.", "r²SCAN can give a metal moments that are too large, or that the real one lacks, and can choose the wrong order."], "caution": "Some of these results are doubtful; see the notes after them.", "values": {"formation_energy_eV_per_atom": -2.077, "energy_above_hull_meV_per_atom": 18, "cohesive_energy_eV_per_atom": 4.92, "band_gap_eV": 0.0, "states_at_fermi_level_per_eV_per_atom": 0.11, "unenhanced_sommerfeld_coefficient_mJ_per_K2_per_mol_of_atoms": 0.26, "density_g_per_cm3": 5.51, "volume_Å3_per_atom": 8.61, "magnetic_order": "ferromagnetic", "kind_of_order_is_decided_in_this_method": false, "net_moment_μB_per_formula_unit": 2.0, "formation_energy_with_spin_orbit_eV_per_atom": -2.088, "band_gap_with_spin_orbit_eV": 0.0, "states_at_fermi_level_with_spin_orbit_per_eV_per_atom": 0.17, "dimensions_of_bonding": 3, "is_polar": true, "nearest_neighbours_Å": {"Al–O": 1.9, "Ir–O": 1.96, "Li–O": 2.03}, "neighbours": {"Li1, Li2 and Li3": "6 O at 2.03 to 2.21 Å [LiO₆ octahedron, angles 81 to 100°]", "Li4": "6 O (2 at 2.07, 2 at 2.08 and 2 at 2.09 Å) [LiO₆ octahedron, angles 82 to 96°]", "Al": "6 O (2 at 1.90 and 4 at 1.91 Å) [AlO₆ octahedron, angles 85 to 92°]", "Ir": "6 O (2 at 1.96 and 4 at 1.98 Å) [IrO₆ octahedron, angles 82 to 93°]", "O1, O2 and O3": "1 Al at 1.90 to 1.91 Å, 1 Ir at 1.96 to 1.98 Å and 4 Li at 2.03 to 2.21 Å"}, "shortest_distances_of_other_pairs_Å": {"Li–Li": 2.79, "Li–Ir": 2.89, "Li–Al": 2.89, "Al–Ir": 2.89}, "lowest_mixture_of_other_formulas": [{"formula": "Li3IrO4", "space_group": "C2/m", "share_of_atoms": 0.667, "formation_energy_eV_per_atom": -1.658, "structure_is_from": "OQMD"}, {"formula": "LiAlO2", "space_group": "R-3m", "share_of_atoms": 0.333, "formation_energy_eV_per_atom": -2.968, "structure_is_from": "the Materials Project"}], "energy_above_that_mixture_meV_per_atom": 18}, "structure": {"cell": {"a": 5.012, "b": 8.692, "c": 5.037, "beta": 109.6}, "sites": [["Li", "2a", 0, 0, 0], ["Li", "2a", 0, 0.321, 0], ["Li", "2a", 0, 0.6581, 0], ["Li", "2b", 0, 0.1586, 0.5], ["Al", "2b", 0, 0.4932, 0.5], ["Ir", "2b", 0, 0.8262, 0.5], ["O", "4c", 0.221, 0.6544, 0.7291], ["O", "4c", 0.2385, 0.4847, 0.275], ["O", "4c", 0.2473, 0.3394, 0.7246]], "relaxed_in": "r²SCAN", "before_relaxation": {"source": "a calculated one from the Open Quantum Materials Database", "space_group": "C2", "cell": {"a": 5.034, "b": 8.706, "c": 5.042, "beta": 109.71}, "sites": [["Li", "2a", 0, 0, 0], ["Li", "2a", 0, 0.3191, 0], ["Li", "2a", 0, 0.6599, 0], ["Li", "2b", 0, 0.1597, 0.5], ["Al", "2b", 0, 0.493, 0.5], ["Ir", "2b", 0, 0.8268, 0.5], ["O", "4c", 0.2247, 0.6545, 0.7299], ["O", "4c", 0.2393, 0.4862, 0.2732], ["O", "4c", 0.2453, 0.3384, 0.7281]]}}, "notes_on_the_results": {"notes": ["The states at the Fermi level are averaged over about 0.1 eV. Its bands overlap so little that this average may be what gives it most of them, so they and the Sommerfeld coefficient are only rough.", "Through their 6 O, Li1 to Li3 each share edges with 8 Li, 2 Al and 2 Ir, and corners with 2 Li (Li–O–Li 171 to 172°), 2 Al and 2 Ir. Through its 6 O, Li4 shares edges with 6 Li, 3 Al and 3 Ir, and corners with 6 Li (Li–O–Li 171 to 172°). Through its 6 O, Al shares edges with 9 Li and 3 Ir, and corners with 6 Li. Through its 6 O, Ir shares edges with 9 Li and 3 Al, and corners with 6 Li.", "The magnetic order is undecided, since the lowest states are too close to rank with confidence.", "It has no gap, as the valence and conduction bands overlap, by at least 0.15 eV.", "With spin–orbit coupling it has no gap, as the valence and conduction bands, of both spins together, overlap by at least 0.04 eV. Without it there is none, as they overlap by at least 0.15 eV. The two overlaps come from different k-points, so a change in them needn't all be the coupling's.", "By the formula's charges, its Ir has four 5d electrons, and in an octahedron spin–orbit coupling usually leaves such an ion with no moment (J = 0). So the real crystal may well have no moments on Ir, and no order of them. In our tests K₂OsBr₆ and Ba₂YIrO₆ kept their moments even with the coupling, though both are really non-magnetic (Warzanowski et al., doi:10.1103/PhysRevB.108.125120, 2023; and Hammerath et al., arXiv:1707.06027, 2017)."]}, "run_times": {"relaxation_and_ground_state": ["The learned potential PET-MAD, first guess at the structure, which DFT may not use (12 atoms): 12 s on 4 vCPUs (AMD EPYC).", "Our DFT code, r²SCAN single point, 2 runs (12 atoms): 16 s (294 k-points, light settings) and 22 s (100 k-points, spin-polarised) on 4 vCPUs (Intel Xeon).", "Our DFT code, r²SCAN single point, 12 runs (spin-polarised): from 8 s (12 atoms, 294 k-points, light settings) to 60 s (24 atoms, 500 k-points) on 16 vCPUs (Intel Xeon), summing to 5.0 min.", "Our DFT code, r²SCAN relaxation, 2 runs (spin-polarised): 29 s (24 atoms, 108 k-points, 7 steps) and 45 s (12 atoms, 448 k-points, 6 steps) on 16 vCPUs (Intel Xeon).", "Our DFT code, r²SCAN single point with band energies, 5 runs (12 atoms, 10×10×10 k-mesh, spin-polarised): from 25 s (bands at 27 k-points) to 63 s (bands at 989 k-points) on 16 vCPUs (Intel Xeon), summing to 3.7 min.", "Our DFT code, r²SCAN single point with density of states (12 atoms, 192 k-points, 1,536-point k-mesh for the density of states, spin-polarised): 19 s on 16 vCPUs (Intel Xeon).", "Our DFT code, r²SCAN+SOC single point with density of states (12 atoms, 192 k-points, 1,536-point k-mesh for the density of states): 96 s on 16 vCPUs (Intel Xeon).", "Our DFT code, r²SCAN+SOC single point with band energies (12 atoms, 192 k-points, bands at 19 k-points): 34 s on 16 vCPUs (Intel Xeon).", "Together these used 3.4 vCPU-hours."]}}